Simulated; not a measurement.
{"formula": "Rb2SiCl5F", "space_group": "I4mm", "property": "relaxed structure and formation energy", "method": {"name": "r²SCAN+rVV10", "program": "dft"}, "notes": ["A learned potential took the relaxation's first steps, and DFT finished it. No distortion of lower symmetry was looked for, except any that an order of spins or orbitals brings, so the crystal may be unstable against one.", "The hull is built from a list of measured and predicted phases of these elements, in the same method. Most of those were relaxed by a learned potential and then loosely by DFT, which in a few left the potential's cell as it was.", "A label such as Cl1 counts that element's sites, in the structure's order.", "The formation energy is relative to bcc Rb, diamond Si, Cl₂ molecules and F₂ molecules.", "Our list of phases has no other structure of this formula, so none was compared.", "The gap of a halide in r²SCAN+rVV10 is typically 25 to 35% too narrow, by our tests."], "structure": {"cell": {"a": 6.874, "c": 9.479}, "sites": [["Rb", "4b", 0, 0.5, 0], ["Si", "2a", 0, 0, 0.2476], ["Cl", "2a", 0, 0, 0.4815], ["Cl", "8c", 0.2304, 0.2304, 0.2486], ["F", "2a", 0, 0, 0.0736]], "relaxed_in": "r²SCAN+rVV10", "before_relaxation": {"source": "a calculated one from the Alexandria database", "space_group": "I4mm", "cell": {"a": 7.095, "c": 9.912}, "sites": [["Rb", "4b", 0, 0.5, 0], ["Si", "2a", 0, 0, 0.2484], ["Cl", "2a", 0, 0, 0.4731], ["Cl", "8c", 0.2247, 0.2247, 0.2481], ["F", "2a", 0, 0, 0.079]]}}, "values": {"formation_energy_eV_per_atom": -2.113, "energy_above_hull_meV_per_atom": 12, "cohesive_energy_eV_per_atom": 3.66, "band_gap_eV": 4.1, "gap_is_direct": true, "least_direct_gap_eV": 4.1, "density_g_per_cm3": 2.93, "volume_Å3_per_atom": 24.88, "magnetic_order": "none", "dimensions_of_bonding": 3, "is_polar": true, "nearest_neighbours_Å": {"Si–F": 1.65, "Si–Cl": 2.22, "Rb–Cl": 3.39}, "neighbours": {"Rb": "10 Cl (4 at 3.39, 4 at 3.41 and 2 at 3.44 Å) and 2 F at 3.51 Å [RbCl₁₀F₂ cuboctahedron]", "Si": "1 F at 1.65 Å and 5 Cl (1 at 2.22 and 4 at 2.24 Å) [SiFCl₅ octahedron]", "Cl1": "1 Si at 2.22 Å and 4 Rb at 3.44 Å", "Cl2": "1 Si at 2.24 Å and 4 Rb (2 at 3.39 and 2 at 3.41 Å)", "F": "1 Si at 1.65 Å and 4 Rb at 3.51 Å"}, "lowest_mixture_of_other_formulas": [{"formula": "Rb2SiCl6", "space_group": "Fm-3m", "share_of_atoms": 0.833, "formation_energy_eV_per_atom": -1.857, "structure_is_by_analogy": true}, {"formula": "Rb2SiF6", "space_group": "Fm-3m", "share_of_atoms": 0.167, "formation_energy_eV_per_atom": -3.462, "structure_is_from": "the Materials Project"}], "energy_above_that_mixture_meV_per_atom": 12}, "notes_on_the_results": {"notes": ["No moments survive from a start with parallel spins.", "The band gap is direct, at Γ."], "on_the_method": {"known_error": "On compounds with a large volume per atom in our tests, it missed measured formation enthalpies by 0.06 eV per atom and volumes by 1.7% on average. Its competing phases and elements may have used any of our builds. Put on one zero, their energies agreed within 0.13 meV per atom in nine of ten, but about one magnetic run in fifty ended in another state."}}, "run_times": {"relaxation_and_ground_state": ["The learned potential PET-MAD, first guess at the structure, which DFT may not use (9 atoms): 16 s on 4 vCPUs (AMD EPYC).", "r²SCAN+rVV10 single point, 2 runs (9 atoms): 16 s (75 k-points, spin-polarised) and 20 s (192 k-points) on 4 vCPUs (Intel Xeon).", "r²SCAN+rVV10 relaxation (9 atoms, 75 k-points, 6 steps): 22 s on 4 vCPUs (Intel Xeon).", "r²SCAN+rVV10 single point with band energies, 2 runs (9 atoms, 75 k-points): 13 s (bands at 3 k-points) and 19 s (bands at 34 k-points) on 4 vCPUs (Intel Xeon).", "Together these used 7.1 vCPU-minutes."]}}